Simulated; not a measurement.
{"formula": "HfTi6In", "space_group": "Amm2", "property": "a calculation that gave no result", "of": {"calculation": "magnetocrystalline anisotropy", "settings": {"functional": "r2SCAN", "self-consistent": false}}, "method": {"name": "magnetocrystalline anisotropy, for the crystal as relaxed in r²SCAN", "program": "dft"}, "notes": ["The remaining notes are on the crystal's structure and ground state.", "r²SCAN can give a metal moments that are too large, or that the real one lacks, and can choose the wrong order."], "caution": "The crystal's structure or ground state is in some doubt; see the notes after the results.", "structure": {"cell": {"a": 4.688, "b": 6.398, "c": 9.878}, "sites": [["Hf", "2a", 0, 0, 0], ["Ti", "2a", 0, 0, 0.4819], ["Ti", "2b", 0.5, 0, 0.8053], ["Ti", "4d", 0, 0.2204, 0.7413], ["Ti", "4e", 0.5, 0.2214, 0.5369], ["In", "2b", 0.5, 0, 0.2751]], "relaxed_in": "r²SCAN", "starting_structure": "a calculated one from the Alexandria database"}, "ground_state": {"method": "r²SCAN", "program": "dft", "energy_above_hull_meV_per_atom": 82, "magnetic_order": "antiferromagnetic", "kind_of_order_is_decided_in_this_method": false}, "notes_on_the_results": {"notes": ["The anisotropy is not settled, since the spins' response to spin–orbit coupling could not be solved.", "The remaining notes are on the crystal's structure and ground state.", "The magnetic order is undecided, since the lowest states are too close to rank with confidence."]}, "run_times": {"this_calculation": ["r²SCAN single point with force-theorem magnetic anisotropy, stopped by an error (8 atoms, 288 k-points, spin-polarised): 58 s on 16 vCPUs (AMD EPYC)."]}}